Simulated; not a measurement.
{"formula": "Zn2Ti3O8", "space_group": "P6_3mc", "property": "electric field gradients and quadrupole couplings", "method": {"name": "r²SCAN", "program": "dft", "known_error": "In our tests on 74 crystals, 83 quadrupole couplings of various elements lay typically 10% from the measured ones, and within 25% four times in five, though small ones can be far off."}, "notes": ["The gradients are for atoms at rest. Vzz is the tensor's principal value of largest size. A coupling is the size of eQVzz/h, for the isotope's tabulated quadrupole moment Q (Stone, IAEA, INDC(NDS)-0833, 2021). A site's number counts its element's sites in the structure's order.", "The remaining notes are on the crystal's structure and ground state.", "The gap in r²SCAN is typically 20 to 30% too narrow, by our tests."], "structure": {"cell": {"a": 5.916, "c": 9.337}, "sites": [["Zn", "2b", "1/3", "2/3", 0], ["Zn", "2b", "1/3", "2/3", 0.388], ["Ti", "6c", 0.1624, 0.8376, 0.6741], ["O", "2a", 0, 0, 0.0665], ["O", "2b", "1/3", "2/3", 0.7851], ["O", "6c", 0.1622, 0.8378, 0.2737], ["O", "6c", 0.4824, 0.5176, 0.5518]], "relaxed_in": "r²SCAN", "starting_structure": "a calculated one from the Materials Project"}, "values": {"sites": {"Zn1": {"Vzz_1e21_V_per_m2": 3.6, "asymmetry": 0.0, "Vzz_axis": "along c (towards a neighbouring O)", "isotope": "67Zn", "quadrupole_coupling_size_MHz": 10.6, "highest_NQR_line_MHz": 3.19}, "Zn2": {"Vzz_1e21_V_per_m2": -1.02, "asymmetry": 0.0, "Vzz_axis": "along c", "isotope": "67Zn", "quadrupole_coupling_size_MHz": 3.0, "highest_NQR_line_MHz": 0.9}, "Ti": {"Vzz_1e21_V_per_m2": 4.12, "asymmetry": 0.23, "isotope": "49Ti", "quadrupole_coupling_size_MHz": 24.6, "highest_NQR_line_MHz": 5.25}, "O1": {"Vzz_1e21_V_per_m2": -0.37, "asymmetry": 0.0, "isotope": "17O", "quadrupole_coupling_size_MHz": 0.231, "highest_NQR_line_MHz": 0.069}, "O2": {"Vzz_1e21_V_per_m2": 1.91, "asymmetry": 0.0, "isotope": "17O", "quadrupole_coupling_size_MHz": 1.18, "highest_NQR_line_MHz": 0.354}, "O3": {"Vzz_1e21_V_per_m2": 2.77, "asymmetry": 0.76, "isotope": "17O", "quadrupole_coupling_size_MHz": 1.72, "highest_NQR_line_MHz": 0.473}, "O4": {"Vzz_1e21_V_per_m2": 2.93, "asymmetry": 0.28, "isotope": "17O", "quadrupole_coupling_size_MHz": 1.81, "highest_NQR_line_MHz": 0.535}}}, "ground_state": {"method": "r²SCAN", "program": "dft", "energy_above_hull_meV_per_atom": 42, "magnetic_order": "none"}, "notes_on_the_results": {"notes": ["The remaining notes are on the crystal's structure and ground state.", "The crystal lies 42 meV per atom above another structure of this formula, one from the Materials Project in space group P4_332."]}, "run_times": {"this_property": ["r²SCAN single point with electric field gradients (26 atoms, 196 k-points): 30 s on 4 vCPUs (AMD EPYC)."]}}